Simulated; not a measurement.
{"series": "Capture at the (-1/-2) level of defects on a site of Hf in Hf₀.₅Zr₀.₅O₂ in hafnia's polar orthorhombic form, with Hf and Zr in alternate (001) planes", "what_changes": "the atom that is put in", "about": "These values are gathered from the members' own records, and the series may have further members that aren't given here. A pair of members is compared in the methods that have both. The methods disagree on it if two put it in opposite orders, each by more than any stated margin, and it's otherwise too close to tell if one is within that margin. Signs are counted likewise. A percentage is null where the mean size is within the margin. Agreement between methods doesn't show that they're right.", "quantities": [{"quantity": "the level above the valence band, in eV", "methods_and_checks": ["DFT, in supercells of 120 to 224 sites, with the screened hybrid HSE06, r²SCAN with 1/ε∞ of exact exchange (DD-r²SCAN), the middle-range hybrid HISS and plain r²SCAN. Each has its own band edges and its own curves, along the line between the two charges' minima. A small v is a vacancy. HSE06's levels passed their lab check, missing 55 measured ones, mostly in Si, Ge and GaN, by 0.13 eV on average (10% of the gap), while HISS's and r²SCAN's failed it. HSE06's differences within a host missed by 0.14 eV, nearly their own mean size, its only three in oxides were about 0.4 eV too shallow, and no gate oxide or silicon nitride was checked."], "members": [{"member": "v_Hf", "HSE06": 1.9, "DD-r²SCAN": 2.25, "HISS": 2.43, "r²SCAN": 1.11}, {"member": "Mg_Hf", "note": "-1 is never the stable charge.", "HSE06": 1.09, "DD-r²SCAN": 1.52, "r²SCAN": 0.41}, {"member": "Si_Hf", "note": "Its own record has further notes.", "HSE06": 4.96, "DD-r²SCAN": 5.54, "HISS": 5.78, "r²SCAN": 4.28}, {"member": "Ti_Hf", "HSE06": 5.09, "DD-r²SCAN": 5.38, "HISS": 5.65, "r²SCAN": 4.23}, {"member": "Cr_Hf", "HSE06": 4.21, "DD-r²SCAN": 4.62, "HISS": 4.62, "r²SCAN": 3.75}, {"member": "Mn_Hf", "HSE06": 2.71, "DD-r²SCAN": 2.98, "HISS": 3.07}, {"member": "Fe_Hf", "HSE06": 3.37, "DD-r²SCAN": 3.87, "HISS": 3.65, "r²SCAN": 2.94}, {"member": "Co_Hf", "note": "Its own record has further notes.", "HSE06": 1.98, "DD-r²SCAN": 2.31, "HISS": 2.23, "r²SCAN": 1.61}, {"member": "Cu_Hf", "HISS": 1.65, "r²SCAN": 1.25}, {"member": "Zn_Hf", "note": "-1 is never the stable charge. Its own record has further notes.", "DD-r²SCAN": 1.47, "HISS": 1.6, "r²SCAN": 0.37}, {"member": "Ga_Hf", "note": "-2 is never the stable charge. Its own record has further notes. It's outside the gap in r²SCAN.", "HSE06": 5.46, "DD-r²SCAN": 5.9, "HISS": 6.2, "r²SCAN": 4.62}, {"member": "Ge_Hf", "note": "-1 is never the stable charge.", "HSE06": 3.6, "DD-r²SCAN": 4.1, "HISS": 4.28, "r²SCAN": 2.91}, {"member": "Sr_Hf", "note": "-1 is never the stable charge.", "HSE06": 1.02, "DD-r²SCAN": 1.4, "HISS": 1.49}, {"member": "Rh_Hf", "note": "Its own record has further notes.", "HSE06": 3.59, "DD-r²SCAN": 3.84, "HISS": 4.05, "r²SCAN": 2.88}, {"member": "Ag_Hf", "HSE06": 1.77, "HISS": 2.1, "r²SCAN": 1.31}, {"member": "Ta_Hf", "note": "-2 is never the stable charge. Its own record has further notes.", "HSE06": 5.24, "DD-r²SCAN": 5.75, "HISS": 6.14, "r²SCAN": 4.44}, {"member": "W_Hf", "note": "-2 is never the stable charge.", "HSE06": 5.06, "DD-r²SCAN": 5.52, "HISS": 5.93, "r²SCAN": 4.16}, {"member": "Au_Hf", "HSE06": 2.97, "DD-r²SCAN": 3.24, "HISS": 3.5, "r²SCAN": 2.31}]}, {"quantity": "the mean of the two charges' relaxation energies, in eV", "methods_and_checks": ["DFT, in supercells of 120 to 224 sites, with the screened hybrid HSE06, r²SCAN with 1/ε∞ of exact exchange (DD-r²SCAN), the middle-range hybrid HISS and plain r²SCAN. Each has its own band edges and its own curves, along the line between the two charges' minima. A small v is a vacancy. These missed their lab check: 20 in HSE06, mostly in GaN, were too large by 0.17 eV on average (53% of their mean), as an offset and not a factor, though changes within a host were good to 28%."], "members": [{"member": "v_Hf", "HSE06": 1.54, "DD-r²SCAN": 1.58, "HISS": 1.68, "r²SCAN": 1.22}, {"member": "Mg_Hf", "note": "-1 is never the stable charge. HSE06's, DD-r²SCAN's and r²SCAN's rest on an extended curve.", "HSE06": 1.32, "DD-r²SCAN": 1.42, "HISS": 1.55}, {"member": "Si_Hf", "note": "Its own record has further notes.", "HSE06": 1.17, "DD-r²SCAN": 1.23, "HISS": 1.33, "r²SCAN": 0.98}, {"member": "Ti_Hf", "note": "r²SCAN's rests on an extended curve.", "DD-r²SCAN": 0.94, "HISS": 1.05, "r²SCAN": 0.65}, {"member": "Cr_Hf", "note": "r²SCAN's rests on an extended curve.", "DD-r²SCAN": 1.47, "HISS": 1.59}, {"member": "Mn_Hf", "HSE06": 1.46, "DD-r²SCAN": 1.49, "r²SCAN": 1.26}, {"member": "Fe_Hf", "HSE06": 0.98, "DD-r²SCAN": 1.01, "HISS": 1.09, "r²SCAN": 0.83}, {"member": "Co_Hf", "note": "Its own record has further notes.", "HSE06": 1.08, "HISS": 1.17, "r²SCAN": 0.93}, {"member": "Cu_Hf", "HSE06": 0.97, "HISS": 1.08, "r²SCAN": 0.85}, {"member": "Zn_Hf", "note": "-1 is never the stable charge. Its own record has further notes. r²SCAN's rests on an extended curve.", "HSE06": 1.21, "DD-r²SCAN": 1.32, "HISS": 1.51}, {"member": "Ga_Hf", "note": "-2 is never the stable charge. Its own record has further notes. HSE06's, DD-r²SCAN's, HISS's and r²SCAN's rest on an extended curve.", "HSE06": 1.25, "r²SCAN": 1.05}, {"member": "Ge_Hf", "note": "-1 is never the stable charge.", "HSE06": 1.27, "HISS": 1.4, "r²SCAN": 1.15}, {"member": "Sr_Hf", "note": "-1 is never the stable charge. HSE06's, DD-r²SCAN's and r²SCAN's rest on an extended curve.", "DD-r²SCAN": 1.52, "HISS": 1.61}, {"member": "Rh_Hf", "note": "Its own record has further notes.", "HSE06": 1.46, "DD-r²SCAN": 1.49, "HISS": 1.59, "r²SCAN": 1.29}, {"member": "Ag_Hf", "HSE06": 1.07, "DD-r²SCAN": 1.09, "HISS": 1.24, "r²SCAN": 0.89}, {"member": "Ta_Hf", "note": "-2 is never the stable charge. Its own record has further notes. HSE06's, DD-r²SCAN's, HISS's and r²SCAN's rest on an extended curve."}, {"member": "W_Hf", "note": "-2 is never the stable charge. HSE06's, DD-r²SCAN's, HISS's and r²SCAN's rest on an extended curve.", "HISS": 1.18, "r²SCAN": 1.1}, {"member": "Au_Hf", "DD-r²SCAN": 1.33, "HISS": 1.47}]}, {"quantity": "the classical barrier to capturing an electron, in eV, where the level is in the gap and the curves give one under 2.5", "methods_and_checks": ["DFT, in supercells of 120 to 224 sites, with the screened hybrid HSE06, r²SCAN with 1/ε∞ of exact exchange (DD-r²SCAN), the middle-range hybrid HISS and plain r²SCAN. Each has its own band edges and its own curves, along the line between the two charges' minima. A small v is a vacancy. These missed their lab check: half of 16 in HSE06 were 0.12 to 2.3 eV where the measured activation energy is under 0.09, so a high one doesn't show that the real capture is slow."], "members": [{"member": "v_Hf"}, {"member": "Mg_Hf", "note": "-1 is never the stable charge."}, {"member": "Si_Hf", "note": "Its own record has further notes.", "HSE06": 0.04, "DD-r²SCAN": 0.02, "HISS": 0.06}, {"member": "Ti_Hf", "note": "DD-r²SCAN's rests on an extended curve.", "HSE06": 0.03, "DD-r²SCAN": 0.0, "HISS": 0.01, "r²SCAN": 0.06}, {"member": "Cr_Hf", "note": "DD-r²SCAN's, HISS's and r²SCAN's rest on an extended curve.", "HSE06": 0.0, "DD-r²SCAN": 0.01, "HISS": 0.01, "r²SCAN": 0.03}, {"member": "Mn_Hf", "note": "HSE06's and r²SCAN's rest on an extended curve."}, {"member": "Fe_Hf", "note": "HSE06's and DD-r²SCAN's rest on an extended curve."}, {"member": "Co_Hf", "note": "Its own record has further notes. HSE06's, DD-r²SCAN's, HISS's and r²SCAN's rest on an extended curve."}, {"member": "Cu_Hf", "note": "HSE06's is over 2.5. r²SCAN's rests on an extended curve."}, {"member": "Zn_Hf", "note": "-1 is never the stable charge. Its own record has further notes."}, {"member": "Ga_Hf", "note": "-2 is never the stable charge. Its own record has further notes. HSE06's, DD-r²SCAN's and HISS's rest on an extended curve."}, {"member": "Ge_Hf", "note": "-1 is never the stable charge.", "r²SCAN": 0.05}, {"member": "Sr_Hf", "note": "-1 is never the stable charge."}, {"member": "Rh_Hf", "note": "Its own record has further notes. HSE06's, DD-r²SCAN's, HISS's and r²SCAN's rest on an extended curve.", "HSE06": 0.05, "r²SCAN": 0.02}, {"member": "Ag_Hf", "note": "r²SCAN's rests on an extended curve."}, {"member": "Ta_Hf", "note": "-2 is never the stable charge. Its own record has further notes. HSE06's is 0.3 to 0.5, by where the extension begins. r²SCAN's rests on an extended curve."}, {"member": "W_Hf", "note": "-2 is never the stable charge. HSE06's, DD-r²SCAN's, HISS's and r²SCAN's rest on an extended curve.", "HSE06": 0.06, "DD-r²SCAN": 0.02, "HISS": 0.07}, {"member": "Au_Hf", "note": "HSE06's rests on an extended curve."}]}, {"quantity": "the classical barrier to capturing a hole, in eV, where the level is in the gap and the curves give one under 2.5", "methods_and_checks": ["DFT, in supercells of 120 to 224 sites, with the screened hybrid HSE06, r²SCAN with 1/ε∞ of exact exchange (DD-r²SCAN), the middle-range hybrid HISS and plain r²SCAN. Each has its own band edges and its own curves, along the line between the two charges' minima. A small v is a vacancy. These missed their lab check: half of 16 in HSE06 were 0.12 to 2.3 eV where the measured activation energy is under 0.09, so a high one doesn't show that the real capture is slow."], "members": [{"member": "v_Hf", "note": "HSE06's, DD-r²SCAN's, HISS's and r²SCAN's rest on an extended curve.", "HSE06": 0.04, "r²SCAN": 0.01}, {"member": "Mg_Hf", "note": "-1 is never the stable charge. HSE06's, DD-r²SCAN's, HISS's and r²SCAN's rest on an extended curve.", "HSE06": 0.0, "DD-r²SCAN": 0.01, "HISS": 0.01, "r²SCAN": 0.06}, {"member": "Si_Hf", "note": "Its own record has further notes. HSE06's is over 2.5."}, {"member": "Ti_Hf", "note": "HSE06's is over 2.5."}, {"member": "Cr_Hf"}, {"member": "Mn_Hf", "note": "HSE06's, DD-r²SCAN's, HISS's and r²SCAN's rest on an extended curve."}, {"member": "Fe_Hf"}, {"member": "Co_Hf", "note": "Its own record has further notes. DD-r²SCAN's, HISS's and r²SCAN's rest on an extended curve."}, {"member": "Cu_Hf", "note": "r²SCAN's rests on an extended curve.", "HSE06": 0.07, "r²SCAN": 0.07}, {"member": "Zn_Hf", "note": "-1 is never the stable charge. Its own record has further notes. HSE06's, DD-r²SCAN's, HISS's and r²SCAN's rest on an extended curve.", "HSE06": 0.0, "DD-r²SCAN": 0.0, "HISS": 0.0, "r²SCAN": 0.04}, {"member": "Ga_Hf", "note": "-2 is never the stable charge. Its own record has further notes. HSE06's is over 2.5."}, {"member": "Ge_Hf", "note": "-1 is never the stable charge."}, {"member": "Sr_Hf", "note": "-1 is never the stable charge. HSE06's, DD-r²SCAN's and r²SCAN's rest on an extended curve.", "HSE06": 0.01, "DD-r²SCAN": 0.0, "HISS": 0.0, "r²SCAN": 0.09}, {"member": "Rh_Hf", "note": "Its own record has further notes."}, {"member": "Ag_Hf"}, {"member": "Ta_Hf", "note": "-2 is never the stable charge. Its own record has further notes. HSE06's is over 2.5."}, {"member": "W_Hf", "note": "-2 is never the stable charge. HSE06's is over 2.5."}, {"member": "Au_Hf"}]}]}